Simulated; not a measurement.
{"formula": "CaIr2Ge2", "space_group": "I4/mmm", "property": "Seebeck coefficient against doping and temperature", "of": {"carriers": "holes"}, "method": {"name": "Boltzmann equation at a constant relaxation time, on r²SCAN's bands with spin–orbit coupling", "program": "The DFT code and BoltzTraP2 26.3.1", "known_error": "In our tests on six undoped semimetals at 300 K, it had the wrong sign in four, and missed the measured coefficients by 9 to 177 μV/K. In later tests with the DFT code on ScAs and WSi₂, whose bands overlap by over 1 eV, it had the right signs, and missed their small coefficients by up to 7 μV/K. Our only test on a doped crystal whose bands overlap by over 0.1 eV in r²SCAN was Cu₃SbSe₄, which is really a semiconductor, and there it missed measured coefficients by up to 340 μV/K."}, "notes": ["Each mass is that of one parabolic band with as many holes and the same conductivity or Seebeck coefficient. Those are of the holes alone, and count the undoped crystal's own among them. The Seebeck mass is null where no such band was found.", "The values without an axis are for grains of all orientations side by side.", "While one sign of carrier conducts, the coefficient depends on how the relaxation time changes with energy, and not on its length. The second set of values has scattering in proportion to the density of states, which in doped crystals missed measurements by more, nearly always falling short, and sometimes had the wrong sign. Among undoped semimetals it had the measured sign in CoSi, NbP, NbAs, TaAs and ScAs, but on r²SCAN's bands not in Fe₂VAl.", "Doping only moves the Fermi level in the static crystal's bands, which is crude at 10²¹ per cm³. Phonon drag and polarons are left out, and whether the crystal can be so doped or so heated isn't calculated."], "caution": "Some of these results are doubtful; see the notes after them.", "structure": {"cell": {"a": 4.16, "c": 10.355}, "sites": [["Ca", "2a", 0, 0, 0], ["Ir", "4d", 0, 0.5, 0.25], ["Ge", "4e", 0, 0, 0.375]], "relaxed_in": "r²SCAN", "starting_structure": "a calculated one from the Materials Project"}, "values": {"net_doping_per_cm3": [1e+18, 1e+19, 1e+20, 1e+21], "seebeck_coefficient_microvolt_per_K": {"300 K": [-1, -1, -1, -1], "600 K": [-1, -1, -2, -2], "900 K": [-2, -2, -2, -3]}, "seebeck_coefficient_with_scattering_by_density_of_states_microvolt_per_K": {"300 K": [-1, -1, -1, -2], "600 K": [-1, -1, -2, -4], "900 K": [-3, -3, -3, -7]}, "seebeck_coefficient_by_axis_microvolt_per_K": {"a": {"300 K": [-1, -1, -1, -1], "600 K": [-2, -2, -2, -2], "900 K": [-2, -2, -2, -3]}, "c": {"300 K": [0, 0, 0, 0], "600 K": [-1, -1, -1, -1], "900 K": [-2, -2, -2, -3]}}, "conductivity_over_relaxation_time_1e18_per_ohm_m_s": {"300 K": [360, 360, 360, 360], "600 K": [360, 360, 360, 360], "900 K": [360, 360, 360, 360]}, "conductivity_over_relaxation_time_by_axis_1e18_per_ohm_m_s": {"a": {"300 K": [290, 290, 290, 290], "600 K": [290, 290, 290, 290], "900 K": [290, 290, 290, 290]}, "c": {"300 K": [500, 500, 500, 500], "600 K": [500, 500, 500, 500], "900 K": [500, 500, 500, 500]}}, "undoped_seebeck_coefficient_microvolt_per_K": {"300 K": -1, "600 K": -1, "900 K": -2}, "undoped_seebeck_coefficient_with_scattering_by_density_of_states_microvolt_per_K": {"300 K": -1, "600 K": -1, "900 K": -3}, "undoped_seebeck_coefficient_by_axis_microvolt_per_K": {"a": {"300 K": -1, "600 K": -2, "900 K": -2}, "c": {"300 K": 0, "600 K": -1, "900 K": -2}}, "undoped_conductivity_over_relaxation_time_1e18_per_ohm_m_s": {"300 K": 360, "600 K": 360, "900 K": 360}, "undoped_conductivity_over_relaxation_time_by_axis_1e18_per_ohm_m_s": {"a": {"300 K": 290, "600 K": 290, "900 K": 290}, "c": {"300 K": 500, "600 K": 500, "900 K": 500}}, "undoped_carriers_of_each_sign_per_cm3": {"300 K": 4.5e+21, "600 K": 4.5e+21, "900 K": 4.6e+21}, "fermi_level_below_the_valence_band_top_eV": {"300 K": [1.0, 1.0, 1.0, 1.07], "600 K": [1.0, 1.0, 1.0, 1.07], "900 K": [1.0, 1.0, 1.0, 1.07]}, "conductivity_mass_in_electron_masses": {"300 K": [0.62, 0.62, 0.62, 0.66], "600 K": [0.63, 0.63, 0.63, 0.67], "900 K": [0.64, 0.64, 0.64, 0.68]}, "seebeck_mass_in_electron_masses": {"300 K": [null, null, null, null], "600 K": [0.38, 0.38, 0.37, 0.34], "900 K": [0.38, 0.38, 0.38, 0.35]}, "overlap_of_these_bands_eV": 2.15}, "ground_state": {"method": "r²SCAN", "program": "dft", "energy_above_hull_meV_per_atom": 0, "magnetic_order": "none"}, "notes_on_the_results": {"notes": ["The undoped crystal's own electrons and holes change the coefficient by 10 μV/K or more up to 10²¹ per cm³ at 300 K, up to 10²¹ at 600 K and up to 10²¹ at 900 K, and the second set's often at heavier doping and lower temperature too. Those values, of which some even have their sign reversed, hang on the overlap, and on giving electrons and holes the same relaxation time.", "The bands have an overlap of 2.15 eV, against an overlap of 2.36 eV without spin–orbit coupling. A narrow gap or an overlap can change much with the method, and these results with it.", "Within 0.3 eV of their top, the valence bands have maxima at a point near k = (0.25, 0, 1) (4 valleys) and at a point near k = (0.18, 0.18, 1) (4 valleys, 0.04 eV lower). Here k is in the reciprocal axes of the conventional cell. Valleys with a barrier of under 15 meV between them count as one.", "BoltzTraP2 interpolated the bands from 821 k-points that symmetry leaves distinct, and misses further points in and around the overlap by about 6 meV.", "If the real crystal has a gap, even HSE06 may leave it too narrow or closed, since the structure was relaxed without one, which can move the bonds that set it.", "The undoped values hang on the overlap, and the coefficient above all on the assumption that electrons and holes have the same relaxation time.", "No doping that was calculated gives the coefficient the carriers' own sign, so they have no power factor."]}, "run_times": {"this_property": ["r²SCAN+SOC single point with band energies, 4 runs (5 atoms, 576 k-points): from 12 s (bands at 60 k-points) to 30 s (bands at 270 k-points) on 16 vCPUs (AMD EPYC), summing to 86 s.", "BoltzTraP2, band interpolation and Boltzmann transport (5 atoms, 8 bands, 821 irreducible k-points): 45 s on 4 vCPUs (AMD EPYC).", "BoltzTraP2, band interpolation and search for valleys (5 atoms, 8 bands, 821 irreducible k-points): 36 s on 4 vCPUs (AMD EPYC).", "Together these used 28 vCPU-minutes."]}}